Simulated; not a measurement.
{"formula": "Ca2Au3Al4Si", "space_group": "P-4m2", "property": "relaxed structure and formation energy", "method": {"name": "r²SCAN", "program": "our DFT code", "known_error": "On alloys and other crystals with few anions or none in our tests, it missed measured formation enthalpies by 0.05 eV per atom and volumes by 1.5% on average. Its competing phases and elements may have used any of our builds. Put on one zero, their energies agreed within 0.13 meV per atom in nine of ten, but about one magnetic run in fifty ended in another state."}, "notes": ["A learned potential took the relaxation's first steps, and DFT finished it. No distortion of lower symmetry was looked for, except any that an order of spins or orbitals brings, so the crystal may be unstable against one.", "The values with spin–orbit coupling rest on a further run, with no atom moved. All the others leave it out. In our tests on six compounds, our DFT code and VASP differed by 0.01 eV per atom on average in the coupling's effect on the formation energy.", "The hull is built from a list of measured and predicted phases of these elements, in the same method. Most of those were relaxed by a learned potential and then loosely by DFT, which in a few left the potential's cell as it was.", "In our tests the cohesive energies of 22 transition metals missed by 0.4 eV per atom on average, and a compound carries its elements' errors in proportion.", "The states at the Fermi level are averaged over about 0.1 eV.", "A label such as Au1 counts that element's sites, in the structure's order.", "The formation energy is relative to fcc Ca, fcc Au, fcc Al and diamond Si.", "Our list of phases has no other structure of this formula, so none was compared."], "values": {"formation_energy_eV_per_atom": -0.592, "energy_above_hull_meV_per_atom": 60, "cohesive_energy_eV_per_atom": 3.94, "band_gap_eV": 0.0, "states_at_fermi_level_per_eV_per_atom": 0.4, "unenhanced_sommerfeld_coefficient_mJ_per_K2_per_mol_of_atoms": 0.95, "density_g_per_cm3": 6.79, "volume_Å3_per_atom": 19.75, "magnetic_order": "none", "formation_energy_with_spin_orbit_eV_per_atom": -0.619, "band_gap_with_spin_orbit_eV": 0.0, "states_at_fermi_level_with_spin_orbit_per_eV_per_atom": 0.4, "dimensions_of_bonding": 3, "is_polar": false, "nearest_neighbours_Å": {"Au–Al": 2.49, "Al–Si": 2.59, "Ca–Al": 3.26}, "neighbours": {"Ca": "8 Al (4 at 3.26 and 4 at 3.46 Å), 6 Au (4 at 3.28 and 2 at 3.43 Å) and 2 Si at 3.43 Å", "Au1": "4 Al at 2.59 Å, 4 Si at 3.02 Å and 4 Ca at 3.43 Å [distorted cuboctahedron]", "Au2": "5 Al (1 at 2.49 and 4 at 2.59 Å) and 4 Ca at 3.28 Å", "Al1 and Al2": "4 Au at 2.59 Å, 4 Al at 3.02 Å and 4 Ca at 3.46 Å [distorted cuboctahedron]", "Al3": "3 Au (1 at 2.49 and 2 at 2.59 Å), 2 Si at 2.59 Å and 4 Ca at 3.26 Å", "Si": "4 Al at 2.59 Å, 4 Au at 3.02 Å and 4 Ca at 3.43 Å [distorted cuboctahedron]"}, "lowest_mixture_of_other_formulas": [{"formula": "Ca4Au9Al13", "space_group": "P-6m2", "share_of_atoms": 0.416, "formation_energy_eV_per_atom": -0.639, "structure_is_by_analogy": true}, {"formula": "Ca2Au3Al4", "space_group": "Pnma", "share_of_atoms": 0.288, "formation_energy_eV_per_atom": -0.687, "structure_is_by_analogy": true}, {"formula": "Ca2AuSi3", "space_group": "Fmmm", "share_of_atoms": 0.168, "formation_energy_eV_per_atom": -0.688, "structure_is_by_analogy": true}, {"formula": "CaAu2Al4Si", "space_group": "P4/nmm", "share_of_atoms": 0.128, "formation_energy_eV_per_atom": -0.569, "structure_is_by_analogy": true}], "energy_above_that_mixture_meV_per_atom": 60}, "structure": {"cell": {"a": 4.277, "c": 10.795}, "sites": [["Ca", "2g", 0, 0.5, 0.248], ["Au", "1a", 0, 0, 0], ["Au", "2g", 0, 0.5, 0.6345], ["Al", "1c", 0.5, 0.5, 0.5], ["Al", "1d", 0, 0, 0.5], ["Al", "2g", 0, 0.5, 0.8653], ["Si", "1b", 0.5, 0.5, 0]], "relaxed_in": "r²SCAN", "before_relaxation": {"source": "a calculated one from the Alexandria database", "space_group": "P-4m2", "cell": {"a": 4.275, "c": 11.032}, "sites": [["Ca", "2g", 0, 0.5, 0.245], ["Au", "1a", 0, 0, 0], ["Au", "2g", 0, 0.5, 0.6368], ["Al", "1c", 0.5, 0.5, 0.5], ["Al", "1d", 0, 0, 0.5], ["Al", "2g", 0, 0.5, 0.8657], ["Si", "1b", 0.5, 0.5, 0]]}}, "notes_on_the_results": {"notes": ["No lower state came from starting with parallel spins."]}, "run_times": {"relaxation_and_ground_state": ["The learned potential PET-MAD, first guess at the structure, which DFT may not use (10 atoms): 13 s on 4 vCPUs (Intel Xeon).", "Our DFT code, r²SCAN single point, 5 runs (10 atoms): from 9 s (192 k-points, light settings) to 28 s (432 k-points) on 4 vCPUs, summing to 93 s.", "Our DFT code, r²SCAN relaxation (10 atoms, 196 k-points, 5 steps): 9 s on 16 vCPUs (AMD EPYC).", "Our DFT code, r²SCAN single point with band energies (10 atoms, 256 k-points, bands at 130 k-points): 10 s on 16 vCPUs (AMD EPYC).", "Our DFT code, r²SCAN single point with density of states (10 atoms, 147 k-points, 1,176-point k-mesh for the density of states): 10 s on 16 vCPUs (AMD EPYC).", "Our DFT code, r²SCAN+SOC single point with density of states (10 atoms, 147 k-points, 1,176-point k-mesh for the density of states): 28 s on 16 vCPUs (AMD EPYC).", "Together these used 22 vCPU-minutes."]}}